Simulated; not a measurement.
{"material": "rutile TiO₂ with 1 Dy for Ti and 1 interstitial H in 8 formula units, in the lowest arrangement found, stress-free", "wanted": "its permittivity, soft modes and gap, as a capacitor's dielectric", "series": ["rutile TiO₂ with 1 M for Ti and 1 interstitial H in 8 formula units, in the lowest arrangement found, stress-free: M changes", "rutile TiO₂ with n times 1 Dy for Ti and 1 interstitial H, in the lowest arrangement found, stress-free: the share changes", "rutile TiO₂ with 1 Dy for Ti in 8 formula units, made neutral, in the lowest arrangement found, stress-free: what makes it neutral changes"], "method": "Plane-wave PAW DFT in VASP 6.6.1 (a patched build, r10), at 0 K and without spin, in a neutral periodic cell, Ti₇DyHO₁₆. It has a cutoff of 600 eV, mostly the GW potentials, a correction for Pulay stress, and 16 k-points, moved a quarter of a step off Γ. The 4f shell of Dy is held in the core. The learned potential PET-MAD relaxed all 5 distinct arrangements of the added and missing atoms. It then searched for distortions from 184 shaken starts, and PBEsol relaxed its lowest 4 minima and went on from the lowest. The arrangements had two searches, of which the second and longer favoured symmetric ones, and replaced the first only if PBEsol put it 3 meV per formula unit lower. Each functional relaxed the atoms and the lattice itself, and went on downhill wherever a vibration at Γ was unstable, alone or with a strain, whose stiffness was taken from the learned potential. So only distortions with this cell's period were tried. Force constants are by central differences: along all 72 directions in PBEsol, and along the soft and polar ones (12 in r²SCAN+rVV10 and 18 in the LDA) in the others, with PBEsol's between the rest. Optical permittivities and Born charges are by perturbation theory, which VASP doesn't have for meta-GGAs. So each permittivity that is labelled r²SCAN+rVV10 has that functional's structure and forces, but PBEsol's optical part and Born charges on that structure. For fields of 1 MV/cm, the atoms are relaxed at fixed strain under the field's forces on their zero-field Born charges, with the symmetry that the field leaves. Gaps are on a finer mesh through Γ. A hybrid's is for the r²SCAN+rVV10 structure, as PBEsol's gap there plus the hybrid's change from it on a coarse mesh. The dielectric-dependent hybrid is PBE0 with its share of exact exchange set to 1 over PBEsol's mean optical permittivity there.", "definitions": "Permittivities are relative and at fixed strain, for one domain with classical ions at 0 K, and have no part from moving walls, hopping defects or carriers. a, b and c are the conventional axes of the ideal rutile structure, as this cell deforms them. Where it shears them, values along a, b and c are along the three perpendicular directions that lie nearest to them. A mean is a third of the trace. A numerical range is for every force constant being 0.1 eV/Å² stiffer or softer, and a permittivity is given as over a value where a direction that carries a dipole is too flat to resolve. The permittivity between two fields is the change in electric displacement over the change in field, each applied to the relaxed cell. An axis's soft mode is the lowest transverse vibration that gives at least a tenth of the ions' permittivity along it, or else the one that gives most. Where several give about a tenth, a slight change in the forces can change which that is. A negative frequency is an imaginary one. A polar distortion is one that allows a polarisation which the ions on their ideal sites wouldn't, and may be only a dopant's off-centring. Shifts are from the nearest ideal sites, less the anions' mean shift. Their polarisation has no part from the electrons, and includes that of the atoms that move around a dopant or vacancy, which isn't ferroelectricity. Space groups hold within 0.012 Å, and coordinations are Hoppe's effective ones. A cell's framework is the bonds of the cations on Ti's sites, up to 1.3 times each one's mean length. The cell counts as its phase while it keeps most of the ideal framework's bonds, gains few others, and keeps roughly its shape, so it may be tilted, distorted, or rebuilt around a dopant.", "known_errors": ["Against measurements, where the first method is judged by marks that were set beforehand. In these checks alone, a cell with any polar distortion counts as having a 1/ε of 0, since none of the measured crystals is ferroelectric.", "1/ε of rutile, anatase, SnO₂ and GeO₂ at room temperature, in r²SCAN+rVV10, PBEsol and the LDA: 7 values are off by a mean 27%, 31% and 21%, or with signs −23%, −31% and −19% (mark 20%). That misses.", "1/ε of rutile, titanates and BaZrO₃ under 50 K, in r²SCAN+rVV10, PBEsol and the LDA: 6 values are off by a mean 32%, 49% and 31%, or with signs −27%, −49% and −2.7% (mark 20%). That misses.", "1/ε between undoped oxides or their axes, in r²SCAN+rVV10, PBEsol and the LDA: 20 changes are off by 23%, 24% and 26% of their mean size (mark 50%); the sign is right in 20, 20 and 20 of 20 (mark 80%). That passes. Scored again afterwards, with each polar cell's own permittivity: 20 changes are off by 24%, 26% and 26% of their mean size; the sign is right in 20, 19 and 20 of 20.", "1/ε with doping or alloying, in rutile, perovskites and MgO, where Al in rutile has only a sign, in r²SCAN+rVV10, PBEsol and the LDA: 7 changes are off by 132%, 122% and 136% of their mean size (mark 50%); the sign is right in 8, 5 and 7 of 10 (mark 80%). That misses. Scored again afterwards, with each polar cell's own permittivity: 7 changes are off by 62%, 72% and 63% of their mean size; the sign is right in 8, 6 and 7 of 10.", "SrTiO₃'s permittivity between ±1 MV/cm at room temperature, from a fit that is probably extrapolated, and which of two directions in rutile a field lowers more, in r²SCAN+rVV10, PBEsol and the LDA: 1 value is off by 39%, 54% and 17%, or with signs 39%, 54% and 17% (mark 30%); the sign is right in 1, 1 and 1 of 1 (mark 100%). That misses.", "Undoped oxides' soft modes at room temperature, in r²SCAN+rVV10, PBEsol and the LDA: 11 values are off by a mean 17%, 27% and 15%, or with signs −14%, −27% and −9% (mark 15%). That misses.", "Undoped oxides' lattice constants at room temperature, in r²SCAN+rVV10, PBEsol and the LDA: 12 values are off by a mean 0.2%, 0.3% and 1.2%, or with signs −0.2%, −0.3% and −1.2% (mark 0.5%). That passes.", "Undoped oxides' optical permittivity, which for the first method is PBEsol's on its structure, in r²SCAN+rVV10, PBEsol and the LDA: 7 values are off by a mean 15%, 16% and 15%, or with signs 15%, 16% and 15% (mark 10%). That misses.", "Undoped oxides' gaps, mostly optical ones, in HSE06, the dielectric-dependent hybrid, r²SCAN+rVV10, PBEsol and the LDA: 18 values are off by a mean 8%, 6%, 29%, 42% and 40%, or with signs −2.6%, 3.0%, −29%, −42% and −40% (mark 10%); 11 changes are off by 38%, 20%, 38%, 48% and 43% of their mean size (mark 50%); the sign is right in 10, 11, 10, 9 and 10 of 11 (mark 80%). That passes.", "Undoped rutile TiO₂ is much too soft here. Its permittivity in r²SCAN+rVV10 is about 270 along a and 440 along c, against a measured 90 and 167 at room temperature, and 115 and 251 at 4 K (Samara and Peercy). So it probably turns polar too readily with strain or dopants. In PBEsol even the stress-free crystal distorts, by its vibration at (½, ½, ¼), which the real one doesn't.", "A ferroelectric cell's permittivity is that of one frozen domain. So a dopant or strain that makes it more polar can lower it here, and yet raise it at room temperature, by bringing the Curie point nearer. No such permittivity has a check against measurements.", "A finer k-mesh moved a soft mode's force constant by up to 0.1 eV/Å² in rutile, anatase and SrTiO₃, which is about 3% of a permittivity of 100, and 30% of one of 1,000. Equivalent axes can differ by as much. Four cases were repeated whole on finer meshes, which moved their gaps by under 1%.", "In the first 63 repeats in Quantum ESPRESSO, with other potentials, PBEsol's 1/ε differed by a median 3%. Soft crystals differed more: KTaO₃'s permittivity was about 330 here and 2,500 there, and BaO's 109 and 75.", "A doped cell is one arrangement, and not an average over them. So the arrangement, and the cell's shape, can decide the sign of a change, and of a trend with the share.", "The learned potential slightly favours polar forms. Of the first 135 cells that were searched again from another seed, two ended lower, by 1 and 4 meV per formula unit. "], "doubts": ["Some of these results are doubtful; see the notes after them."], "static_permittivity_along_a_b_c": {"r²SCAN+rVV10": [66.9, 62.3, 71.5], "PBEsol": [68.1, 60.6, 76.1], "LDA": [64.4, 56.9, 74.3]}, "mean_static_permittivity": {"r²SCAN+rVV10": 66.9, "PBEsol": 68.3, "LDA": 65.2}, "principal_static_permittivities": {"r²SCAN+rVV10": [29.4, 69.6, 102], "PBEsol": [28.1, 73.3, 103], "LDA": [33.7, 70.5, 91.4]}, "optical_permittivity_along_a_b_c": {"PBEsol on the r²SCAN+rVV10 structure": [6.26, 6.22, 7.06], "PBEsol": [6.17, 6.13, 6.99], "LDA": [6.44, 6.4, 7.21]}, "along c (the most polarisable axis in PBEsol)": {"static_permittivity's_numerical_range": {"r²SCAN+rVV10": [69.4, 73.8], "PBEsol": [73.5, 79.1], "LDA": [72.1, 76.7]}, "permittivity_between_fields_of_±1_MV_per_cm": {"r²SCAN+rVV10": 71.5, "PBEsol": 76.2, "LDA": 74.0}, "polarisation_gained_in_each_field_uC_per_cm2": {"r²SCAN+rVV10": [6.09, 6.38], "PBEsol": [6.45, 6.86], "LDA": [6.35, 6.58]}, "energy_stored_in_each_field_J_per_cm3": {"r²SCAN+rVV10": [3.01, 3.21], "PBEsol": [3.18, 3.46], "LDA": [3.14, 3.3]}}, "soft_mode_along_a_b_c_per_cm": {"r²SCAN+rVV10": [181, 181, 108], "PBEsol": [178, 178, 103], "LDA": [183, 196, 108]}, "its_share_of_the_ions'_permittivity": {"r²SCAN+rVV10": [0.51, 0.56, 0.28], "PBEsol": [0.48, 0.55, 0.22], "LDA": [0.21, 0.41, 0.3]}, "the_cell's_lowest_and_highest_optical_vibration_per_cm": {"PBEsol": [38, 3300]}, "gap_eV": {"r²SCAN+rVV10": 2.61, "PBEsol": 2.27, "LDA": 2.21, "HSE06": 3.8, "dielectric-dependent hybrid": 3.63}, "dielectric-dependent_hybrid's_share_of_exact_exchange": 0.153, "space_group": {"r²SCAN+rVV10": "P1, whose arrangement is itself polar", "PBEsol": "P1, whose arrangement is itself polar", "LDA": "P1, whose arrangement is itself polar"}, "a_b_c_A": {"r²SCAN+rVV10": [4.753, 4.634, 3.027], "PBEsol": [4.772, 4.647, 3.016], "LDA": [4.713, 4.56, 2.996]}, "angles_deg": {"r²SCAN+rVV10": [89.7, 89.9, 86.9], "PBEsol": [89.7, 89.8, 86.5], "LDA": [89.7, 89.9, 87.4]}, "volume_per_formula_unit_A3": {"r²SCAN+rVV10": 33.29, "PBEsol": 33.37, "LDA": 32.16}, "mean_polar_shift_of_Ti_along_a_b_c_A": {"r²SCAN+rVV10": [0.05, 0.078, 0.012], "PBEsol": [0.054, 0.084, 0.014], "LDA": [0.043, 0.068, 0.01]}, "polarisation_of_the_ions'_shifts_by_formal_charges_uC_per_cm2": {"r²SCAN+rVV10": 16.6, "PBEsol": 17.6, "LDA": 14.8}, "what_explains_them_in_r²SCAN+rVV10": {"by_element": {"Ti": {"mean_bond_A": 1.936, "shortest_bond_A": 1.843, "coordination": 5.4, "largest_shift_A": 0.28, "mean_PBEsol_born_charge_along_a_b_c_e": [5.72, 5.6, 6.7]}, "Dy": {"mean_bond_A": 2.209, "shortest_bond_A": 2.176, "coordination": 6.0, "largest_shift_A": 0.11, "mean_PBEsol_born_charge_along_a_b_c_e": [4.37, 4.27, 5.05]}, "O": {"largest_shift_A": 0.33, "mean_PBEsol_born_charge_along_a_b_c_e": [-2.8, -2.77, -3.27]}, "H": {"mean_bond_A": 0.978, "shortest_bond_A": 0.978, "coordination": 1.0, "largest_shift_A": 0.21, "mean_PBEsol_born_charge_along_a_b_c_e": [0.45, 0.86, 0.36]}}, "framework's_bonds": {"ideal": 48, "lost": 0, "new": 0}, "valence_edge": {"over_the_mean_potential_at_the_oxygen_cores_eV": 122.53, "elements'_shares": {"O": 0.98}}, "conduction_edge": {"over_the_mean_potential_at_the_oxygen_cores_eV": 125.14, "elements'_shares": {"Ti": 0.95, "O": 0.05}}}, "changes": {"from": "rutile TiO₂, stress-free", "1000 over the mean static permittivity": {"r²SCAN+rVV10": 11.8, "PBEsol": 12.5, "LDA": 11.2, "methods_agree_on_the_sign": "yes"}, "the permittivity between fields of ±1 MV/cm along the most polarisable axis": {"r²SCAN+rVV10": -232.5, "PBEsol": -338.8, "LDA": -198.0, "methods_agree_on_the_sign": "yes"}, "the gap, in eV": {"r²SCAN+rVV10": 0.4, "PBEsol": 0.4, "LDA": 0.37, "HSE06": 0.4, "dielectric-dependent hybrid": 0.63, "methods_agree_on_the_sign": "yes"}}, "r²SCAN+rVV10_structure": {"cell_A": [[4.879, 4.757, 0.017], [4.624, -4.507, -0.008], [-4.757, -0.141, -6.059]], "fractional_positions": {"Ti": "0.4032 0.8787 0.7626; 0.1354 0.6293 0.2552; 0.8676 0.3582 0.7284; 0.6279 0.1159 0.2493; 0.0269 0.9978 0.9900; 0.7853 0.7422 0.4974; 0.4643 0.4947 0.0100", "Dy": "0.2538 0.2636 0.5005", "O": "0.3943 0.1860 0.7858; 0.3774 0.6038 0.7969; 0.0553 0.7505 0.4971; 0.4290 0.7342 0.5034; 0.0828 0.3131 0.2021; 0.1146 0.9018 0.2141; 0.1881 0.4881 0.0001; 0.8647 0.0644 0.7407; 0.8830 0.6758 0.7438; 0.5728 0.2573 0.4996; 0.9301 0.2368 0.4985; 0.6359 0.4314 0.2593; 0.3089 0.0161 0.0108; 0.6926 0.9833 0.0063; 0.6179 0.8211 0.2605; 0.7920 0.5282 0.9946", "H": "0.7684 0.6777 0.9932"}}, "notes_on_the_results": {"doubts": ["In r²SCAN+rVV10 and PBEsol the cell is polar, so its permittivity may be a frozen ferroelectric's, and far from that at room temperature."]}, "run_times": ["a search with the learned potential PET-MAD, 2 runs (25 atoms): 103 to 190 s each on 16 vCPUs (AMD EPYC).", "a search with the learned potential PET-MAD, 2 runs (25 atoms): 141 to 172 s each on 32 vCPUs (Intel Xeon).", "PBEsol relaxation in VASP, 10 runs (25 atoms): 430 to 1,259 s each on 16 vCPUs (AMD EPYC, Intel Xeon).", "PBEsol forces on displaced atoms in VASP, 18 runs (25 atoms): 897 to 1,878 s each on 16 vCPUs (AMD EPYC, Intel Xeon).", "r²SCAN+rVV10 relaxation in VASP, 2 runs (25 atoms): 953 to 1,281 s each on 16 vCPUs (AMD EPYC).", "PBEsol permittivity and Born charges by perturbation theory in VASP, 3 runs (25 atoms): 523 to 1,188 s each on 16 vCPUs (AMD EPYC, Intel Xeon).", "r²SCAN+rVV10 forces on displaced atoms in VASP, 11 runs (25 atoms): 916 to 1,398 s each on 16 vCPUs (AMD EPYC, Intel Xeon).", "r²SCAN+rVV10 relaxation under constant forces in VASP, 2 runs (25 atoms): 1,764 to 1,848 s each on 16 vCPUs (AMD EPYC).", "r²SCAN+rVV10 levels on a fine mesh in VASP (25 atoms): 684 s on 16 vCPUs (AMD EPYC).", "PBEsol relaxation under constant forces in VASP, 2 runs (25 atoms): 353 to 375 s each on 16 vCPUs (AMD EPYC).", "PBEsol levels on a fine mesh in VASP, 3 runs (25 atoms): 191 to 416 s each on 16 vCPUs (AMD EPYC, Intel Xeon).", "LDA relaxation in VASP, 2 runs (25 atoms): 449 to 624 s each on 16 vCPUs (AMD EPYC).", "LDA forces on displaced atoms in VASP, 12 runs (25 atoms): 102 to 1,129 s each on 16 vCPUs (AMD EPYC, Intel Xeon).", "LDA permittivity and Born charges by perturbation theory in VASP (25 atoms): 1,552 s on 16 vCPUs (Intel Xeon).", "LDA relaxation under constant forces in VASP, 2 runs (25 atoms): 351 to 363 s each on 16 vCPUs (AMD EPYC, Intel Xeon).", "LDA levels on a fine mesh in VASP (25 atoms): 227 s on 16 vCPUs (AMD EPYC).", "HSE06 single point in VASP, 2 runs (25 atoms): 573 to 1,780 s each on 32 vCPUs (AMD EPYC).", "dielectric-dependent hybrid single point in VASP (25 atoms): 633 s on 32 vCPUs (AMD EPYC)."]}